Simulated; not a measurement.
{"formula": "CrZrF6", "space_group": "I4/mmm", "property": "magnetic ground state among collinear orders", "method": {"name": "r²SCAN+U (U = 1 eV on Cr)", "program": "dft", "known_error": "On oxides and halides with a U in our tests, it told rightly whether a magnet has a net moment or is an antiferromagnet in 158 of 184, missed measured ordered moments by 0.3 μB on average, and gave an order to 10 of 11 that really have none."}, "notes": ["The moments are spins alone, and a site's is that within a sphere whose radius is about 0.4 of its atom's shortest bond.", "In our tests on five chlorides and bromides, the gap in r²SCAN with a U was up to 1.5 eV too narrow. We have tested no fluoride, whose gap may be several eV too narrow.", "With a U, an order of the d orbitals can distort a crystal far more than it really does."], "caution": "Some of these results are doubtful; see the notes after them.", "structure": {"cell": {"a": 5.701, "c": 8.592}, "sites": [["Cr", "2a", 0, 0, 0], ["Zr", "2b", 0, 0, 0.5], ["F", "4e", 0, 0, 0.2689], ["F", "8h", 0.2484, 0.2484, 0]], "relaxed_in": "r²SCAN+U (U = 1 eV on Cr)", "starting_structure": "a calculated one from the Materials Project"}, "values": {"magnetic_order": "antiferromagnetic", "kind_of_order_is_decided_in_this_method": true, "net_moment_μB_per_formula_unit": 0.0, "site_moments_μB": {"Cr": [3.16, -3.16]}, "list_of_orders": [{"order": "the ground state's order (spins opposed in half of the Cr–Cr pairs at 5.70 Å and half at 5.89 Å)", "energy_meV_per_magnetic_atom": -0.9}, {"order": "spins opposed in none of the Cr–Cr pairs at 5.70 Å and all at 5.89 Å", "energy_meV_per_magnetic_atom": -0.4}, {"order": "spins opposed in all of the Cr–Cr pairs at 5.70 Å and half at 5.89 Å", "energy_meV_per_magnetic_atom": -0.3}, {"order": "parallel spins", "energy_meV_per_magnetic_atom": 0}]}, "ground_state": {"method": "r²SCAN+U", "program": "dft", "energy_above_hull_meV_per_atom": 37}, "notes_on_the_results": {"notes": ["By their coarse meshes of k-points, the list's energies can be several meV off.", "The lowest orders that were compared lie within 1 meV per magnetic atom of each other, so in this method the crystal would order only below about 10 K, if at all, unless other pairs of spins couple more strongly.", "The crystal's relaxation began in space group Fm-3m with 8 atoms in the primitive cell, and didn't keep that symmetry.", "The lowest calculated mixture of competing phases rests on the fitted energy of Cr, with which that metal's compounds are usually off by 0.1 eV for each of its atoms, and seldom by over 0.3. Alloys and other metal-rich compounds of Cr are left out in r²SCAN+U, and one of them might lower the mixture.", "Spins are opposed in half of the Cr–Cr pairs at 5.70 Å and in half at 5.89 Å. The spins form alternating (0 1 −1) layers, 4.8 Å apart. In the usual cubic axes of the undistorted crystal, they are (111) layers.", "This is the lowest state found from four collinear starts. The list's distances and energies, per Cr, are from rougher runs with fewer k-points, on the structure relaxed from parallel spins. With the full k-points, and relaxed only where that promised a gain, this state lies 0.9 meV per Cr below parallel spins.", "The electrons with a U may settle in several states, and this is the lowest that a search found in this cell. The orbitals with a U have less symmetry than the starting structure, and the atoms were free to follow. A run that starts from free atoms' orbitals, with high parallel spins, ends instead in a metal. Before DFT's relaxation, which may have begun from a structure that a learned potential had relaxed, that lies 33 meV per atom above the lowest state that a search of the orbitals finds."]}}